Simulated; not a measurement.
{"formula": "SrYMn2O6", "space_group": "Pmn2_1", "property": "plasma frequency and Fermi velocity", "method": {"name": "r²SCAN+U (U = 1.7 eV on Mn)", "program": "The DFT code and BoltzTraP2 26.3.1", "known_error": "In our tests on 28 metals, its plasma frequencies missed the measured ones by 13% in the median and were mostly too high, most of all in the magnets Fe and FeSn, at 1.7 and 2.6 times the measured."}, "notes": ["BoltzTraP2 interpolated the bands from 415 irreducible k-points. The sums over the Fermi surface are at 300 K, without spin–orbit coupling. The plasma frequency is Drude's, unscreened. All electrons are taken to have one mean free path λ, which isn't calculated. Correlations that make electrons heavier are left out.", "These figures depend on the U, and this method can leave a real Mott insulator metallic.", "These are the figures of the magnetic order that is given, and can change much with that order.", "The remaining notes are on the crystal's structure and ground state.", "r²SCAN+U can choose the wrong magnetic order, or give one to a crystal that really has none."], "caution": "The crystal's structure or ground state is in some doubt; see the notes after the results.", "structure": {"cell": {"a": 7.58, "b": 5.478, "c": 5.386}, "sites": [["Sr", "2a", 0, 0.2245, 0], ["Y", "2a", 0, 0.6951, 0.4818], ["Mn", "4b", 0.2494, 0.7552, 0.9961], ["O", "2a", 0, 0.2766, 0.5505], ["O", "2a", 0, 0.7607, 0.9032], ["O", "4b", 0.2044, 0.9552, 0.2933], ["O", "4b", 0.2163, 0.4799, 0.2255]], "relaxed_in": "r²SCAN+U (U = 1.7 eV on Mn)", "starting_structure": "a guess, made by putting other elements into another crystal's structure, and relaxing or resizing it with learned potentials"}, "values": {"plasma_frequency_eV": 2.76, "rms_fermi_velocity_1e5_m_per_s": 4.85, "resistivity_times_mean_free_path_1e-16_ohm_m2": 33.1, "lowest_plasma_frequency_eV": 2.43, "highest_plasma_frequency_eV": 2.94, "resistivity_times_mean_free_path_along_best_axis_1e-16_ohm_m2": 29.7, "resistivity_times_mean_free_path_along_worst_axis_1e-16_ohm_m2": 40.6, "spin_polarisation_of_current_percent": 100}, "ground_state": {"method": "r²SCAN+U", "program": "dft", "energy_above_hull_meV_per_atom": 22, "magnetic_order": "ferromagnetic"}, "notes_on_the_results": {"notes": ["The plasma frequency is 2.94 eV along b, 2.89 along c and 2.43 along a, with a root mean square of 2.76.", "The resistivity times λ is 29.7 × 10⁻¹⁶ Ω m² along b, 30.9 along c and 40.6 along a, with a harmonic mean of 33.1.", "The mean plasma frequency is 2.76 eV for the majority spin and 0.00 eV for the minority spin, which add in squares. In these sums the two spins have 0.14 and 0.00 states per eV and atom. With one relaxation time, the current's spin polarisation is 100%, in favour of the majority spin.", "The remaining notes are on the crystal's structure and ground state.", "The crystal comes out as a metal with its U, which suits insulators: a U favours moments, and an order of charges or orbitals that would open a gap can be missed."]}, "run_times": {"this_property": ["r²SCAN+U single point with band energies, 5 runs (20 atoms, 392 k-points, spin-polarised): from 32 s (bands at 72 k-points) to 2.9 min (bands at 320 k-points) on 16 vCPUs, summing to 7.0 min.", "BoltzTraP2, band interpolation and Boltzmann transport, 3 runs (20 atoms, 4 bands): from 5 s (72 irreducible k-points) to 5 s (415 irreducible k-points) on 4 vCPUs (AMD EPYC), summing to 15 s.", "Together these used 1.9 vCPU-hours."]}}